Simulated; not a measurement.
{"formula": "TaNb4Sb4", "space_group": "I4/m", "property": "electric field gradients and quadrupole couplings", "method": {"name": "r²SCAN", "program": "dft", "known_error": "In our tests on 74 crystals, 83 quadrupole couplings of various elements lay typically 10% from the measured ones, and within 25% four times in five, though small ones can be far off."}, "notes": ["The gradients are for atoms at rest. Vzz is the tensor's principal value of largest size. A coupling is the size of eQVzz/h, for the isotope's tabulated quadrupole moment Q (Stone, IAEA, INDC(NDS)-0833, 2021).", "Spin–orbit coupling is left out, which can move the gradients at and beside Ta and Sb. In our tests it moved some heavy elements' by next to nothing, and Bi's in Bi₂Se₃ by over half."], "caution": "Some of these results are doubtful; see the notes after them.", "structure": {"cell": {"a": 10.377, "c": 3.571}, "sites": [["Ta", "2a", 0, 0, 0], ["Nb", "8h", 0.3113, 0.3727, 0], ["Sb", "8h", 0.0538, 0.2917, 0]], "relaxed_in": "r²SCAN", "starting_structure": "a calculated one, made by putting other elements into a structure from the Materials Project or the Crystallography Open Database and relaxing it with the learned potential PET-OMat"}, "values": {"sites": {"Ta": {"Vzz_1e21_V_per_m2": -12.7, "asymmetry": 0.0, "isotope": "181Ta", "quadrupole_coupling_size_MHz": 976, "highest_NQR_line_MHz": 209}, "Nb": {"Vzz_1e21_V_per_m2": -4.38, "asymmetry": 0.02, "isotope": "93Nb", "quadrupole_coupling_size_MHz": 33.9, "highest_NQR_line_MHz": 5.65}, "Sb": {"Vzz_1e21_V_per_m2": -15.7, "asymmetry": 0.26, "Vzz_axis": "at right angles to c (towards a neighbouring Nb)", "isotope": "121Sb", "quadrupole_coupling_size_MHz": 206, "highest_NQR_line_MHz": 60.9}}}, "ground_state": {"method": "r²SCAN", "program": "dft", "energy_above_hull_meV_per_atom": 0, "magnetic_order": "none"}, "notes_on_the_results": {"notes": ["By Löwdin's projections, Sb's p orbital along the axis of Vzz holds 1.22 electrons, and the two across it 1.09 each on average. These counts move charge from anions to cations, so they compare only between sites with like neighbours, and to about 0.03 electron. In our tests an imbalance of under 0.2 electron followed the gradient poorly.", "At Ta and Nb, a coarser mesh of k-points may change the gradient by up to a quarter, or by 0.04 × 10²¹ V/m² where it is small."]}, "run_times": {"this_property": ["r²SCAN single point with electric field gradients, 2 runs (9 atoms): 11 s (1,029 k-points) and 19 s (2,187 k-points) on 16 vCPUs (AMD EPYC).", "r²SCAN single point (9 atoms, 648 k-points): 13 s on 16 vCPUs (AMD EPYC).", "Together these used 11 vCPU-minutes."]}}